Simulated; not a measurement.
{"formula": "Cu2HgGeS4", "space_group": "I-42m", "property": "vacancy", "of": {"defect": "S vacancy", "charge": 0}, "method": {"name": "r²SCAN supercell, relaxed in a fixed cell", "program": "dft", "known_error": "In 25 pure metals the vacancy's energy was 0.3 eV from the measured one on average and up to 1.1 eV off, and five vacancies other than O's in compounds with a gap were 0.2 to 1.1 eV too low; no alloy or metallic compound was checked, and of magnetic compounds only two oxides, whose O vacancies were 0.3 and 0.9 eV too high."}, "notes": ["It is in a supercell of 64 atoms that repeats every 11.0 Å.", "In the compound the chemical potential of S is at most its element's, and wherever it is lower, the vacancy costs less by as much.", "Only the neutral defect was calculated, though in a crystal with a gap a charged one may cost less.", "The values leave out spin–orbit coupling.", "The remaining notes are on the crystal's structure and ground state.", "The ground state's two gaps alone don't show whether spin–orbit coupling has inverted the bands.", "r²SCAN puts Cu's and Ag's filled d levels too high, so such a compound's gap is typically 0.6 to 1.1 eV too narrow, and can close."], "structure": {"cell": {"a": 5.507, "c": 10.492}, "sites": [["Cu", "4d", 0, 0.5, 0.25], ["Hg", "2a", 0, 0, 0], ["Ge", "2b", 0, 0, 0.5], ["S", "8i", 0.2251, 0.2251, 0.365]], "relaxed_in": "r²SCAN", "starting_structure": "a measured one from the Crystallography Open Database"}, "values": {"formation_energy_with_its_atom_put_in_its_element_eV": 1.64, "the_same_with_no_atom_moved_eV": 2.92, "element_as": "orthorhombic S₈ (space group Fddd)", "change_of_net_moment_muB": 0.0}, "ground_state": {"method": "r²SCAN", "program": "dft", "energy_above_hull_meV_per_atom": 0, "magnetic_order": "none"}, "notes_on_the_results": {"notes": ["Relaxing moves the nearest atoms: 1 Ge by 0.14 Å inwards; 2 Cu by 0.50 Å outwards on average; 1 Hg by 1.10 Å inwards. The distances that shorten by 0.4 Å or more, to under 3.6 Å, are 1 Ge–Hg from 3.89 to 2.70 Å and 2 Cu–Hg from 3.80 to 3.34 Å.", "The crystal's gap in r²SCAN is 0.31 eV, and the vacancy leaves no level deep in it, and no free electrons or holes. Its filled levels lie in the valence band or near it, so any electrons that it frees lie that low, which doesn't rule out a deep donor.", "A learned potential (PET-OMat) gave DFT its first guess, and found no other low minimum by pushing the atoms around this vacancy. From the undistorted crystal, DFT reached the same energy."]}, "run_times": {"this_property": ["The learned potential PET-OMat, relaxations of a supercell with a vacancy (63 atoms, 1 defect position): 38 s on 16 vCPUs (AMD EPYC).", "r²SCAN relaxation in a fixed cell, 3 runs (2×2×2 k-mesh): from 39 s (64 atoms, 5 steps) to 61 s (63 atoms, 11 steps) on 16 vCPUs (AMD EPYC), summing to 2.5 min.", "r²SCAN single point, 6 runs (63 atoms): from 21 s (2×2×2 k-mesh) to 66 s (2×2×2 k-mesh, spin-polarised) on 16 vCPUs, summing to 4.6 min.", "r²SCAN single point (8 atoms, 4×4×4 k-mesh): 5 s on 4 vCPUs (AMD EPYC).", "Together these used 2.0 vCPU-hours.", "Its runs, timed or not, include those on the perfect crystal, but not any shared ones behind its element's energy."]}}